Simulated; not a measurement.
{"series": "on several surfaces: first AlMe₂(OiPr) monomer binds at X–H and loses Me as CH₄; and in this step H₂O replaces the grafted group's Me with OH, releasing CH₄", "what_changes": "the surface", "about": "These values are gathered from the members' own records, and the series may have further members that aren't given here. A pair of members is compared in the methods that have both. The methods disagree on it if two put it in opposite orders, each by more than any stated margin, and it's otherwise too close to tell if one is within that margin. Signs are counted likewise. A percentage is null where the mean size is within the margin. Agreement between methods doesn't show that they're right.", "quantities": [{"quantity": "the barrier from the lowest earlier minimum on the surface to the saddle, in eV", "methods_and_checks": ["Plane-wave PAW DFT on slabs in VASP 6.6.1, with no zero-point terms. A learned potential proposed the structures, r²SCAN+rVV10 converged them, and any other method is a single point on those. This sort of step missed our check against measurements. Against 4 measured apparent activation energies, of silanes with silica's OH and of water with Al–CH₃, with zero-point terms added, r²SCAN+rVV10 was off by 0.27 eV on average (31% of their mean size), and too low in 2. On the same structures the error was 0.26 eV (30%) in HSE06-D3(BJ), 0.28 eV (33%) in rev-vdW-DF2, 0.48 eV (56%) in RPBE. Of 5 differences over 0.3 eV between those cases, r²SCAN+rVV10 had the right sign in 3, and was off by 0.45 eV (55%) on average. One reference was measured in supercritical CO₂, and one is our slope through two measured rates. No barrier of a metal precursor, or on a nitride, was checked. As a rough test of energies, one molecule's ligand exchanges in r²SCAN+rVV10 released this share of a whole cycle's measured heat, which includes the film's condensation: 72% for Al₂O₃. These checks, and any counts of repeated searches, are from calculations in our DFT code, another code. On our DFT code's structures for 81 cases, VASP's barriers and energies differed from that code's by a mean 0.016 eV in r²SCAN+rVV10 (1.4% of their mean size), by 0.009 eV or less in HSE06-D3(BJ) and RPBE (under 1%), and by 0.031 eV in rev-vdW-DF2 (3%). In the 38 quickest of 64 cases that were repeated whole, r²SCAN+rVV10's values differed by a median 0.013 eV (1%). But three of those searches ended with another path or site, and had values up to fourfold, or 1.5 eV, apart. RPBE has no dispersion term, so can put a state that dispersion binds, as it does a large adsorbed molecule, far too high. The methods' agreement is therefore also counted without it."], "members": [{"member": "hydroxylated monoclinic HfO₂(001), with 7.6 bridging OH per nm²", "note": "Its own record lists a doubt. It counts from the gas bound at another site.", "r²SCAN+rVV10": 1.13, "HSE06-D3(BJ)": 1.18, "rev-vdW-DF2": 1.11, "RPBE": 1.13}, {"member": "hydroxylated monoclinic ZrO₂(-111), with 4.5 bridging OH per nm²", "note": "Its own record lists a doubt. It counts from the gas bound at another site.", "r²SCAN+rVV10": 1.28, "HSE06-D3(BJ)": 1.43, "rev-vdW-DF2": 1.29, "RPBE": 1.5}, {"member": "hydroxylated monoclinic ZrO₂(001), with 7.5 bridging OH per nm²", "r²SCAN+rVV10": 0.85, "HSE06-D3(BJ)": 0.93, "rev-vdW-DF2": 0.85, "RPBE": 0.87}], "agreement": {"margin": 0.03, "all methods but RPBE": {"on_each_member's_sign": {"agree": 3, "disagree": 0}, "on_each_pair's_order": {"agree": 3, "disagree": 0}}, "all methods": {"on_each_member's_sign": {"agree": 3, "disagree": 0}, "on_each_pair's_order": {"agree": 3, "disagree": 0}}, "HSE06-D3(BJ) against r²SCAN+rVV10": {"on_each_member's_sign": {"agree": 3, "disagree": 0}, "on_each_pair's_order": {"agree": 3, "disagree": 0}, "mean_difference": 0.0933, "mean_absolute_difference_as_percent_of_the_mean_size": 8.6, "mean_absolute_difference_in_changes_between_members_as_percent_of_their_mean_size": 23.3}, "rev-vdW-DF2 against r²SCAN+rVV10": {"on_each_member's_sign": {"agree": 3, "disagree": 0}, "on_each_pair's_order": {"agree": 3, "disagree": 0}, "mean_difference": -0.00333, "mean_absolute_difference_as_percent_of_the_mean_size": 0.9, "mean_absolute_difference_in_changes_between_members_as_percent_of_their_mean_size": 7.0}, "RPBE against r²SCAN+rVV10": {"on_each_member's_sign": {"agree": 3, "disagree": 0}, "on_each_pair's_order": {"agree": 3, "disagree": 0}, "mean_difference": 0.08, "mean_absolute_difference_as_percent_of_the_mean_size": 7.4, "mean_absolute_difference_in_changes_between_members_as_percent_of_their_mean_size": 51.2}}}, {"quantity": "the largest rise on the whole way from the reactants to the products, any desorption included, in eV", "methods_and_checks": ["Plane-wave PAW DFT on slabs in VASP 6.6.1, with no zero-point terms. A learned potential proposed the structures, r²SCAN+rVV10 converged them, and any other method is a single point on those. This sort of step missed our check against measurements. Against 4 measured apparent activation energies, of silanes with silica's OH and of water with Al–CH₃, with zero-point terms added, r²SCAN+rVV10 was off by 0.27 eV on average (31% of their mean size), and too low in 2. On the same structures the error was 0.26 eV (30%) in HSE06-D3(BJ), 0.28 eV (33%) in rev-vdW-DF2, 0.48 eV (56%) in RPBE. Of 5 differences over 0.3 eV between those cases, r²SCAN+rVV10 had the right sign in 3, and was off by 0.45 eV (55%) on average. One reference was measured in supercritical CO₂, and one is our slope through two measured rates. No barrier of a metal precursor, or on a nitride, was checked. As a rough test of energies, one molecule's ligand exchanges in r²SCAN+rVV10 released this share of a whole cycle's measured heat, which includes the film's condensation: 72% for Al₂O₃. These checks, and any counts of repeated searches, are from calculations in our DFT code, another code. On our DFT code's structures for 81 cases, VASP's barriers and energies differed from that code's by a mean 0.016 eV in r²SCAN+rVV10 (1.4% of their mean size), by 0.009 eV or less in HSE06-D3(BJ) and RPBE (under 1%), and by 0.031 eV in rev-vdW-DF2 (3%). In the 38 quickest of 64 cases that were repeated whole, r²SCAN+rVV10's values differed by a median 0.013 eV (1%). But three of those searches ended with another path or site, and had values up to fourfold, or 1.5 eV, apart. RPBE has no dispersion term, so can put a state that dispersion binds, as it does a large adsorbed molecule, far too high. The methods' agreement is therefore also counted without it."], "members": [{"member": "hydroxylated monoclinic HfO₂(001), with 7.6 bridging OH per nm²", "note": "Its own record lists a doubt. It counts from the gas bound at another site.", "r²SCAN+rVV10": 1.13, "HSE06-D3(BJ)": 1.18, "rev-vdW-DF2": 1.11, "RPBE": 1.13}, {"member": "hydroxylated monoclinic ZrO₂(-111), with 4.5 bridging OH per nm²", "note": "Its own record lists a doubt. It counts from the gas bound at another site.", "r²SCAN+rVV10": 1.28, "HSE06-D3(BJ)": 1.43, "rev-vdW-DF2": 1.29, "RPBE": 1.5}, {"member": "hydroxylated monoclinic ZrO₂(001), with 7.5 bridging OH per nm²", "r²SCAN+rVV10": 0.85, "HSE06-D3(BJ)": 0.93, "rev-vdW-DF2": 0.85, "RPBE": 0.87}], "agreement": {"margin": 0.03, "all methods but RPBE": {"on_each_member's_sign": {"agree": 3, "disagree": 0}, "on_each_pair's_order": {"agree": 3, "disagree": 0}}, "all methods": {"on_each_member's_sign": {"agree": 3, "disagree": 0}, "on_each_pair's_order": {"agree": 3, "disagree": 0}}, "HSE06-D3(BJ) against r²SCAN+rVV10": {"on_each_member's_sign": {"agree": 3, "disagree": 0}, "on_each_pair's_order": {"agree": 3, "disagree": 0}, "mean_difference": 0.0933, "mean_absolute_difference_as_percent_of_the_mean_size": 8.6, "mean_absolute_difference_in_changes_between_members_as_percent_of_their_mean_size": 23.3}, "rev-vdW-DF2 against r²SCAN+rVV10": {"on_each_member's_sign": {"agree": 3, "disagree": 0}, "on_each_pair's_order": {"agree": 3, "disagree": 0}, "mean_difference": -0.00333, "mean_absolute_difference_as_percent_of_the_mean_size": 0.9, "mean_absolute_difference_in_changes_between_members_as_percent_of_their_mean_size": 7.0}, "RPBE against r²SCAN+rVV10": {"on_each_member's_sign": {"agree": 3, "disagree": 0}, "on_each_pair's_order": {"agree": 3, "disagree": 0}, "mean_difference": 0.08, "mean_absolute_difference_as_percent_of_the_mean_size": 7.4, "mean_absolute_difference_in_changes_between_members_as_percent_of_their_mean_size": 51.2}}}, {"quantity": "the saddle's energy from the gas, in eV", "methods_and_checks": ["Plane-wave PAW DFT on slabs in VASP 6.6.1, with no zero-point terms. A learned potential proposed the structures, r²SCAN+rVV10 converged them, and any other method is a single point on those. This sort of step missed our check against measurements. Against 4 measured apparent activation energies, of silanes with silica's OH and of water with Al–CH₃, with zero-point terms added, r²SCAN+rVV10 was off by 0.27 eV on average (31% of their mean size), and too low in 2. On the same structures the error was 0.26 eV (30%) in HSE06-D3(BJ), 0.28 eV (33%) in rev-vdW-DF2, 0.48 eV (56%) in RPBE. Of 5 differences over 0.3 eV between those cases, r²SCAN+rVV10 had the right sign in 3, and was off by 0.45 eV (55%) on average. One reference was measured in supercritical CO₂, and one is our slope through two measured rates. No barrier of a metal precursor, or on a nitride, was checked. As a rough test of energies, one molecule's ligand exchanges in r²SCAN+rVV10 released this share of a whole cycle's measured heat, which includes the film's condensation: 72% for Al₂O₃. These checks, and any counts of repeated searches, are from calculations in our DFT code, another code. On our DFT code's structures for 81 cases, VASP's barriers and energies differed from that code's by a mean 0.016 eV in r²SCAN+rVV10 (1.4% of their mean size), by 0.009 eV or less in HSE06-D3(BJ) and RPBE (under 1%), and by 0.031 eV in rev-vdW-DF2 (3%). In the 38 quickest of 64 cases that were repeated whole, r²SCAN+rVV10's values differed by a median 0.013 eV (1%). But three of those searches ended with another path or site, and had values up to fourfold, or 1.5 eV, apart. RPBE has no dispersion term, so can put a state that dispersion binds, as it does a large adsorbed molecule, far too high. The methods' agreement is therefore also counted without it."], "members": [{"member": "hydroxylated monoclinic HfO₂(001), with 7.6 bridging OH per nm²", "note": "Its own record lists a doubt.", "r²SCAN+rVV10": -0.03, "HSE06-D3(BJ)": 0.16, "rev-vdW-DF2": 0.12, "RPBE": 0.8}, {"member": "hydroxylated monoclinic ZrO₂(-111), with 4.5 bridging OH per nm²", "note": "Its own record lists a doubt.", "r²SCAN+rVV10": 0.02, "HSE06-D3(BJ)": 0.2, "rev-vdW-DF2": 0.16, "RPBE": 0.84}, {"member": "hydroxylated monoclinic ZrO₂(001), with 7.5 bridging OH per nm²", "r²SCAN+rVV10": -0.19, "HSE06-D3(BJ)": 0.0, "rev-vdW-DF2": -0.05, "RPBE": 0.61}], "agreement": {"margin": 0.03, "all methods but RPBE": {"on_each_member's_sign": {"agree": 0, "disagree": 0, "too_close_to_tell": 3}, "on_each_pair's_order": {"agree": 3, "disagree": 0}}, "all methods": {"on_each_member's_sign": {"agree": 0, "disagree": 1, "too_close_to_tell": 2}, "on_each_pair's_order": {"agree": 3, "disagree": 0}}, "HSE06-D3(BJ) against r²SCAN+rVV10": {"on_each_member's_sign": {"agree": 0, "disagree": 0, "too_close_to_tell": 3}, "on_each_pair's_order": {"agree": 3, "disagree": 0}, "mean_difference": 0.187, "mean_absolute_difference_as_percent_of_the_mean_size": 233.3, "mean_absolute_difference_in_changes_between_members_as_percent_of_their_mean_size": 4.8}, "rev-vdW-DF2 against r²SCAN+rVV10": {"on_each_member's_sign": {"agree": 1, "disagree": 0, "too_close_to_tell": 2}, "on_each_pair's_order": {"agree": 3, "disagree": 0}, "mean_difference": 0.143, "mean_absolute_difference_as_percent_of_the_mean_size": 179.2, "mean_absolute_difference_in_changes_between_members_as_percent_of_their_mean_size": 4.8}, "RPBE against r²SCAN+rVV10": {"on_each_member's_sign": {"agree": 0, "disagree": 1, "too_close_to_tell": 2}, "on_each_pair's_order": {"agree": 3, "disagree": 0}, "mean_difference": 0.817, "mean_absolute_difference_as_percent_of_the_mean_size": 1020.8, "mean_absolute_difference_in_changes_between_members_as_percent_of_their_mean_size": 14.3}}}, {"quantity": "the adsorption energy, in eV", "methods_and_checks": ["Plane-wave PAW DFT on slabs in VASP 6.6.1, with no zero-point terms. A learned potential proposed the structures, r²SCAN+rVV10 converged them, and any other method is a single point on those. This sort of step missed our check against measurements. Against 4 measured apparent activation energies, of silanes with silica's OH and of water with Al–CH₃, with zero-point terms added, r²SCAN+rVV10 was off by 0.27 eV on average (31% of their mean size), and too low in 2. On the same structures the error was 0.26 eV (30%) in HSE06-D3(BJ), 0.28 eV (33%) in rev-vdW-DF2, 0.48 eV (56%) in RPBE. Of 5 differences over 0.3 eV between those cases, r²SCAN+rVV10 had the right sign in 3, and was off by 0.45 eV (55%) on average. One reference was measured in supercritical CO₂, and one is our slope through two measured rates. No barrier of a metal precursor, or on a nitride, was checked. As a rough test of energies, one molecule's ligand exchanges in r²SCAN+rVV10 released this share of a whole cycle's measured heat, which includes the film's condensation: 72% for Al₂O₃. These checks, and any counts of repeated searches, are from calculations in our DFT code, another code. On our DFT code's structures for 81 cases, VASP's barriers and energies differed from that code's by a mean 0.016 eV in r²SCAN+rVV10 (1.4% of their mean size), by 0.009 eV or less in HSE06-D3(BJ) and RPBE (under 1%), and by 0.031 eV in rev-vdW-DF2 (3%). In the 38 quickest of 64 cases that were repeated whole, r²SCAN+rVV10's values differed by a median 0.013 eV (1%). But three of those searches ended with another path or site, and had values up to fourfold, or 1.5 eV, apart. RPBE has no dispersion term, so can put a state that dispersion binds, as it does a large adsorbed molecule, far too high. The methods' agreement is therefore also counted without it."], "members": [{"member": "hydroxylated monoclinic HfO₂(001), with 7.6 bridging OH per nm²", "note": "Its own record lists a doubt.", "r²SCAN+rVV10": -1.16, "HSE06-D3(BJ)": -1.02, "rev-vdW-DF2": -0.98, "RPBE": -0.32}, {"member": "hydroxylated monoclinic ZrO₂(-111), with 4.5 bridging OH per nm²", "note": "Its own record lists a doubt. In its adsorbed state a bond of the surface's own has already changed.", "r²SCAN+rVV10": -1.26, "HSE06-D3(BJ)": -1.24, "rev-vdW-DF2": -1.13, "RPBE": -0.66}, {"member": "hydroxylated monoclinic ZrO₂(001), with 7.5 bridging OH per nm²", "r²SCAN+rVV10": -1.04, "HSE06-D3(BJ)": -0.93, "rev-vdW-DF2": -0.9, "RPBE": -0.26}], "agreement": {"margin": 0.03, "all methods but RPBE": {"on_each_member's_sign": {"agree": 3, "disagree": 0}, "on_each_pair's_order": {"agree": 3, "disagree": 0}}, "all methods": {"on_each_member's_sign": {"agree": 3, "disagree": 0}, "on_each_pair's_order": {"agree": 3, "disagree": 0}}, "HSE06-D3(BJ) against r²SCAN+rVV10": {"on_each_member's_sign": {"agree": 3, "disagree": 0}, "on_each_pair's_order": {"agree": 3, "disagree": 0}, "mean_difference": 0.09, "mean_absolute_difference_as_percent_of_the_mean_size": 7.8, "mean_absolute_difference_in_changes_between_members_as_percent_of_their_mean_size": 54.5}, "rev-vdW-DF2 against r²SCAN+rVV10": {"on_each_member's_sign": {"agree": 3, "disagree": 0}, "on_each_pair's_order": {"agree": 3, "disagree": 0}, "mean_difference": 0.15, "mean_absolute_difference_as_percent_of_the_mean_size": 13.0, "mean_absolute_difference_in_changes_between_members_as_percent_of_their_mean_size": 22.7}, "RPBE against r²SCAN+rVV10": {"on_each_member's_sign": {"agree": 3, "disagree": 0}, "on_each_pair's_order": {"agree": 3, "disagree": 0}, "mean_difference": 0.74, "mean_absolute_difference_as_percent_of_the_mean_size": 64.2, "mean_absolute_difference_in_changes_between_members_as_percent_of_their_mean_size": 109.1}}}, {"quantity": "the reaction energy, in eV", "methods_and_checks": ["Plane-wave PAW DFT on slabs in VASP 6.6.1, with no zero-point terms. A learned potential proposed the structures, r²SCAN+rVV10 converged them, and any other method is a single point on those. This sort of step missed our check against measurements. Against 4 measured apparent activation energies, of silanes with silica's OH and of water with Al–CH₃, with zero-point terms added, r²SCAN+rVV10 was off by 0.27 eV on average (31% of their mean size), and too low in 2. On the same structures the error was 0.26 eV (30%) in HSE06-D3(BJ), 0.28 eV (33%) in rev-vdW-DF2, 0.48 eV (56%) in RPBE. Of 5 differences over 0.3 eV between those cases, r²SCAN+rVV10 had the right sign in 3, and was off by 0.45 eV (55%) on average. One reference was measured in supercritical CO₂, and one is our slope through two measured rates. No barrier of a metal precursor, or on a nitride, was checked. As a rough test of energies, one molecule's ligand exchanges in r²SCAN+rVV10 released this share of a whole cycle's measured heat, which includes the film's condensation: 72% for Al₂O₃. These checks, and any counts of repeated searches, are from calculations in our DFT code, another code. On our DFT code's structures for 81 cases, VASP's barriers and energies differed from that code's by a mean 0.016 eV in r²SCAN+rVV10 (1.4% of their mean size), by 0.009 eV or less in HSE06-D3(BJ) and RPBE (under 1%), and by 0.031 eV in rev-vdW-DF2 (3%). In the 38 quickest of 64 cases that were repeated whole, r²SCAN+rVV10's values differed by a median 0.013 eV (1%). But three of those searches ended with another path or site, and had values up to fourfold, or 1.5 eV, apart. RPBE has no dispersion term, so can put a state that dispersion binds, as it does a large adsorbed molecule, far too high. The methods' agreement is therefore also counted without it."], "members": [{"member": "hydroxylated monoclinic HfO₂(001), with 7.6 bridging OH per nm²", "note": "Its own record lists a doubt.", "r²SCAN+rVV10": -1.62, "HSE06-D3(BJ)": -1.47, "rev-vdW-DF2": -1.51, "RPBE": -1.53}, {"member": "hydroxylated monoclinic ZrO₂(-111), with 4.5 bridging OH per nm²", "note": "Its own record lists a doubt.", "r²SCAN+rVV10": -1.7, "HSE06-D3(BJ)": -1.52, "rev-vdW-DF2": -1.56, "RPBE": -1.36}, {"member": "hydroxylated monoclinic ZrO₂(001), with 7.5 bridging OH per nm²", "r²SCAN+rVV10": -1.63, "HSE06-D3(BJ)": -1.48, "rev-vdW-DF2": -1.52, "RPBE": -1.54}], "agreement": {"margin": 0.03, "all methods but RPBE": {"on_each_member's_sign": {"agree": 3, "disagree": 0}, "on_each_pair's_order": {"agree": 2, "disagree": 0, "too_close_to_tell": 1}}, "all methods": {"on_each_member's_sign": {"agree": 3, "disagree": 0}, "on_each_pair's_order": {"agree": 0, "disagree": 2, "too_close_to_tell": 1}}, "HSE06-D3(BJ) against r²SCAN+rVV10": {"on_each_member's_sign": {"agree": 3, "disagree": 0}, "on_each_pair's_order": {"agree": 2, "disagree": 0, "too_close_to_tell": 1}, "mean_difference": 0.16, "mean_absolute_difference_as_percent_of_the_mean_size": 9.7, "mean_absolute_difference_in_changes_between_members_as_percent_of_their_mean_size": 37.5}, "rev-vdW-DF2 against r²SCAN+rVV10": {"on_each_member's_sign": {"agree": 3, "disagree": 0}, "on_each_pair's_order": {"agree": 2, "disagree": 0, "too_close_to_tell": 1}, "mean_difference": 0.12, "mean_absolute_difference_as_percent_of_the_mean_size": 7.3, "mean_absolute_difference_in_changes_between_members_as_percent_of_their_mean_size": 37.5}, "RPBE against r²SCAN+rVV10": {"on_each_member's_sign": {"agree": 3, "disagree": 0}, "on_each_pair's_order": {"agree": 0, "disagree": 2, "too_close_to_tell": 1}, "mean_difference": 0.173, "mean_absolute_difference_as_percent_of_the_mean_size": 10.5, "mean_absolute_difference_in_changes_between_members_as_percent_of_their_mean_size": 312.5}}}]}